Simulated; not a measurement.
{"formula": "NaBa2PuO6", "space_group": "Fm-3m", "property": "magnetic ground state among collinear orders", "method": {"name": "r²SCAN", "program": "dft", "known_error": "On compounds of Ce, Yb and the actinides in our tests, it told rightly whether a magnet has a net moment or is an antiferromagnet in 29 of 41, and gave moments to 30 of 43 that have no magnetic order."}, "notes": ["The moments are spins alone, and a site's is that within a sphere whose radius is about 0.4 of its atom's shortest bond.", "The values with spin–orbit coupling rest on a further run, with no atom moved and the spins started along c. All the others leave it out. A small change in an actinide's spin doesn't show that the coupling matters little.", "A partly filled 5f shell has several states in r²SCAN, and a calculation can end in one that is up to 0.1 eV per atom above the lowest, with another gap and another ranking of the magnetic orders.", "The moments on plutonium are the spins alone, without the orbital moment, which opposes the spin and is usually as large or larger. The real moments on plutonium, and their order, may be quite different, or they may vanish.", "r²SCAN puts the filled 5f levels of plutonium too high and the empty ones too low, so the real gap may be much wider than r²SCAN's, as it was by 1.5 to 2 eV in our tests of three dioxides.", "With spin–orbit coupling a gap in r²SCAN is usually too narrow, so it needn't be nearer the real one than the gap without."], "caution": "Some of these results are doubtful; see the notes after them.", "structure": {"cell": {"a": 8.522}, "sites": [["Na", "4a", 0, 0, 0], ["Ba", "8c", 0.25, 0.25, 0.25], ["Pu", "4b", 0.5, 0.5, 0.5], ["O", "24e", 0.2664, 0, 0]], "relaxed_in": "r²SCAN", "starting_structure": "a guess, made by putting other elements into another crystal's structure, and relaxing or resizing it with learned potentials"}, "values": {"magnetic_order": "antiferromagnetic", "kind_of_order_is_decided_in_this_method": true, "net_moment_μB_per_formula_unit": 0.0, "site_moments_μB": {"Pu": [1.14, -1.14], "O": [0.06, -0.06]}, "with_spin_orbit": {"sizes_of_spin_moments_μB": {"Pu": 1.06}}, "without_it_on_the_same_k_points": {"sizes_of_spin_moments_μB": {"Pu": 1.14}}, "list_of_orders": [{"order": "the ground state's order (spins opposed in 2/3 of the Pu–Pu pairs at 6.03 Å)", "energy_meV_per_magnetic_atom": -0.9}, {"order": "spins opposed in half of the Pu–Pu pairs at 6.03 Å", "energy_meV_per_magnetic_atom": -0.5}, {"order": "parallel spins", "energy_meV_per_magnetic_atom": 0}, {"order": "no moments", "energy_meV_per_magnetic_atom": 679}]}, "ground_state": {"method": "r²SCAN", "program": "dft", "energy_above_hull_meV_per_atom": 12}, "notes_on_the_results": {"notes": ["By their coarse meshes of k-points, the list's energies can be several meV off.", "The lowest orders that were compared lie within 1 meV per magnetic atom of each other, so in this method the crystal would order only below about 10 K, if at all, unless other pairs of spins couple more strongly.", "The crystal lies 12 meV per atom above another structure of this formula, one from Alexandria in space group P2_1/c.", "Spins are opposed in 2/3 of the Pu–Pu pairs at 6.03 Å and in none at 8.52 Å. The spins form alternating (100) layers, 4.3 Å apart. With its spins parallel, the net moment is 1.00 μB per formula unit, which counts the spin outside the spheres too.", "This is the lowest state found from four collinear starts. The list's distances and energies, per Pu, are from rougher runs with fewer k-points, on the structure relaxed from parallel spins. With the full k-points, and relaxed only where that promised a gain, this state lies 0.7 meV per Pu below parallel spins. Relaxing this order promised next to no gain, so its structure is the one to which the parallel start relaxed. In the list, the state at +679 is a metal."]}}